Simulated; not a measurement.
{"formula": "Na2LiMgH5", "space_group": "Cmc2_1", "property": "effective masses", "method": {"name": "r²SCAN without spin–orbit coupling or phonons, as the bare bands' conductivity masses, averaged over each edge's carriers at 300 K", "program": "The DFT code and BoltzTraP2 26.3.1", "known_error": "In our tests against HSE06 with spin–orbit coupling, r²SCAN's mean masses were 8% off for the electrons of 12 semiconductors and 13% off for the holes of nine, which were mostly too light."}, "notes": ["A carrier's mass is the harmonic mean over directions.", "The distance to the next band is the least at one k-point, among the states within 0.1 eV of the edge.", "Values are capped at 50 mₑ. A heavier mass is only rough, and the interpolation's noise can make it far too light.", "Coordinates of k are in the reciprocal axes of the conventional cell.", "The remaining notes are on the crystal's structure and ground state.", "The gap in r²SCAN is typically 20 to 30% too narrow, by our tests."], "values": {"electron_mass_mₑ": 0.88, "electron_masses_by_direction_mₑ": {"along a": 0.39, "along c": 1.2, "along b": "over 50"}, "electron_density_of_states_mass_mₑ": 2.6, "effective_density_of_conduction_states_at_300_K_per_cm3": 1.1e+20, "conduction_bottom_at": "near k = (0.52, 0, 0)", "distance_to_the_next_conduction_band_eV": 0.44, "hole_mass_mₑ": 1.6, "hole_masses_by_direction_mₑ": {"along a": 1.1, "along c": 1.3, "along b": 5.5}, "hole_density_of_states_mass_mₑ": 2.8, "effective_density_of_valence_states_at_300_K_per_cm3": 1.2e+20, "valence_top_at": "near k = (0.44, 1, 0)", "distance_to_the_next_valence_band_eV": 0.2}, "structure": {"cell": {"a": 3.239, "b": 12.491, "c": 10.392}, "sites": [["Na", "4a", 0, 0.1024, 0], ["Na", "4a", 0, 0.1527, 0.3815], ["Li", "4a", 0, 0.2275, 0.6497], ["Mg", "4a", 0, 0.458, 0.2181], ["H", "4a", 0, 0.0618, 0.6341], ["H", "4a", 0, 0.2774, 0.0182], ["H", "4a", 0, 0.3085, 0.2669], ["H", "4a", 0, 0.3879, 0.6695], ["H", "4a", 0, 0.499, 0.8918]], "relaxed_in": "r²SCAN", "starting_structure": "a calculated one from the Alexandria database"}, "ground_state": {"method": "r²SCAN", "program": "dft", "energy_above_hull_meV_per_atom": 58, "magnetic_order": "none"}, "notes_on_the_results": {"notes": ["Electrons, whose edge lies at a point near k = (0.52, 0, 0): 0.39 mₑ along a, 1.22 along c and 58 along b, with a harmonic mean of 0.88. Their density-of-states mass, with all bands and valleys, is 2.61 mₑ. At the edge's own wavevector, the next band lies 0.85 eV higher. Among the states within 0.1 eV of the edge, that vertical distance falls to about 0.44 eV."]}, "run_times": {"this_property": ["r²SCAN single point with band energies, 6 runs (18 atoms, 81 k-points): from 6 s (bands at 68 k-points) to 13 s (bands at 320 k-points) on 16 vCPUs (Intel Xeon), summing to 60 s.", "r²SCAN single point with band energies (18 atoms, 81 k-points, bands at 2 k-points): 11 s on 4 vCPUs (Intel Xeon).", "BoltzTraP2, band interpolation and Boltzmann transport (18 atoms, 4 bands, 780 irreducible k-points): 34 s on 4 vCPUs (AMD EPYC).", "Together these used 19 vCPU-minutes."]}}